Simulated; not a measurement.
{"formula": "BaZnBi2", "space_group": "I4/mmm", "property": "electric field gradients and quadrupole couplings", "method": {"name": "r²SCAN+rVV10", "program": "dft", "known_error": "In our tests on 74 crystals, 83 quadrupole couplings of various elements lay typically 10% from the measured ones, and within 25% four times in five, though small ones can be far off."}, "notes": ["Spin–orbit coupling is left out, which can move the gradients at and beside Bi. In our tests it moved some heavy elements' by next to nothing, and Bi's in Bi₂Se₃ by over half."], "caution": "Some of these results are doubtful; see the notes after them.", "structure": {"cell": {"a": 4.607, "c": 23.813}, "sites": [["Ba", "4e", 0, 0, 0.1196], ["Zn", "4d", 0, 0.5, 0.25], ["Bi", "4c", 0, 0.5, 0], ["Bi", "4e", 0, 0, 0.3197]], "relaxed_in": "r²SCAN+rVV10", "starting_structure": "a calculated one from the Materials Project"}, "values": {"sites": null}, "ground_state": {"method": "r²SCAN+rVV10", "program": "dft", "energy_above_hull_meV_per_atom": 1, "magnetic_order": "none"}, "notes_on_the_results": {"notes": ["The gradients are for atoms at rest. Vzz is the tensor's principal value of largest size, in 10²¹ V/m², and η its asymmetry. C_Q is the size of eQVzz/h, for ²⁰⁹Bi, which has spin 9/2 and Q = −422 mb (arXiv:2503.19488). A site's number counts its element's sites in the structure's order. None is given as a value, since a gradient at Bi didn't settle.", "At Bi1, Vzz = −111 along c and η = 0.25, so ²⁰⁹Bi has C_Q = 1129 MHz and its highest NQR line at 187 MHz.", "The gradient at Bi2 didn't settle, since its Vzz of about +0.05 changes by 0.12 on a coarser mesh of k-points.", "By Löwdin's projections, Bi1's p orbital along the axis of Vzz holds 1.44 electrons, and the two across it 0.95 each on average. These counts move charge from anions to cations, so they compare only between sites with like neighbours, and to about 0.03 electron. They can explain a change of tens of percent in a gradient, but no smaller one.", "Vzz at other sites: Ba +0.74, Zn −1.30.", "At another element's site that isn't called unsure, a coarser mesh of k-points may change the gradient by up to a quarter, or by 0.04 × 10²¹ V/m² where it is small."]}, "run_times": {"this_property": ["r²SCAN+rVV10 single point with electric field gradients, 2 runs (8 atoms, 800 eV cutoff): 44 s (800 k-points) and 56 s (1,600 k-points) on 16 vCPUs (Intel Xeon).", "r²SCAN+rVV10 single point (8 atoms, 512 k-points): 53 s on 4 vCPUs (Intel Xeon).", "Together these used 30 vCPU-minutes."]}}